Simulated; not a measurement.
{"film": "amorphous In–Ga–Zn oxide (In:Ga:Zn = 3:1:2)", "defect": "one H in an oxygen vacancy", "method": "Plane-wave PAW DFT in VASP 6.6.1, with the potentials In_d, Ga_d_GW, Zn, O and H, at 450 eV, in a periodic amorphous cell of about 72 metal atoms, made self-consistent at the one k-point (¼, ¼, ¼). Each run begins with a rough one in PBEsol, which in a charged cell gives a BRMIX warning, as it starts from neutral atoms. Every run is a single point at a structure that r²SCAN relaxed in our DFT code, in a cell that a learned potential had quenched. A defect's structure is a minimum from a search about one site. It needn't be the lowest there, nor its charge the stable one. The cell has one defect for about 100 O, and a uniform background cancels any charge. Its O are matched to the perfect film's by the least movement, which also names any vacant site, and a distance from the defect is from the nearest of that site and its H. r²SCAN and LAK are meta-GGAs, and HSE06 is a screened hybrid. A quadrupole coupling, as NMR sees it, is C_Q = eQV_zz/h, where V_zz is the largest principal value in size of the electric field gradient at the nucleus, with the atoms at rest and no spin. η is that tensor's asymmetry, from 0 to 1, and near 1 the sign of C_Q means little. Q is 2.85783 for ²H, −25.58 for ¹⁷O, 772 for ¹¹⁵In, 107 for ⁷¹Ga and 122 for ⁶⁷Zn, in mb (Pyykkö, Mol. Phys. 116, 1328, 2018), the last good to 8%. The cores are frozen, so their polarisation is left out. The atoms described are any H, any hydroxyl's O, the nearest metal to any H on metal and, where electrons are trapped, the nearby metal or pair of metals whose spheres gain most s electrons in r²SCAN. Beside an H, those must also match the metals that hold the electrons in our DFT code. If that leaves no O or no metal, the most changed one is added, which is that within 4 Å whose 1s level the defect moves most, up or down. In, Ga and Zn count as bonded to O within 2.65, 2.35 and 2.5 Å, and to H within 2.45, 2.2 and 2.25, and H to O within 1.3.", "film's_making": "The film is modelled by 7 cubic, periodic and stoichiometric cells of 168 atoms, with no surface and no hydrogen of their own. A learned potential cooled each from a melt, at 10 K/ps from 1,900 to 700 K, at no pressure. 1 more of this film's cells was dropped for beginning to crystallise. r²SCAN relaxed the cells to zero pressure, though a cube keeps a shear stress of about 1 GPa, and aged them: it put a vacancy (neutral, and +2) or a proton at each O, or a hydride beside each metal atom, relaxed, undid that and relaxed again, and kept any form that was over 0.04 eV lower with no O–O or metal–metal bond. A wider search can still find lower ones. A sputtered or ALD film isn't made so, and its structure may differ.", "known_errors": "Against PySCF's r²SCAN with all electrons in 11 small molecules, the gradients at In, Ga and Zn were on average 10 to 12% too small with the usual potentials, and 2 to 4% with semicore ones, which free the next s and p shells. With either they were about 4% too small at O, and 3% too large at H. In four cells of amorphous InGaZnO₄, semicore potentials raised In's by 10%, Ga's by 9% and Zn's by 4%. No value here is corrected for that. In five defects' cells with the usual potentials, a cutoff of 600 eV or four k-points moved an element's in r²SCAN by under 1% on average. No larger cell was tried, and no second code has repeated a film.", "lab_check": "Against seven measured couplings of Zn, Ga and O in crystalline oxides and hydroxides, r²SCAN's median miss was 20%, which misses our bar of 15%, LAK's 20% and HSE06's 18%. r²SCAN's were 20 to 26% too small at three Ga, 43% at the one Zn, and up to 17% too large at three O. With semicore potentials, which we tried afterwards, its median miss was 18%. We found none at In or H, or in a film.", "series": "Quadrupole couplings: single H atoms in oxygen vacancies in amorphous In–Ga–Zn oxide (In:Ga:Zn = 3:1:2)", "cell": {"name": "cell 3, site 135", "atoms_with_no_defect": "In36 Ga12 Zn24 O96", "side_Å": 13.04, "film's_density_g/cm³": 6.19}, "charge": "+1", "hydrogen_is": "H on metal", "metals_about_the_vacant_site_in_the_perfect_film": "In2Ga", "atoms_within_4_Å_of_the_defect_or_described_below,_by_their_numbers_in_this_cell,_xyz_in_Å": "the vacant site: -0.02 0.17 -0.26; H 167: 0.00 0.00 0.00; Ga 45: 0.55 -1.50 0.04; In 14: 0.79 1.88 0.78; O 124: -0.05 2.32 -1.07; In 12: -1.57 1.13 -1.83; O 142: -2.53 0.77 0.08; O 123: 2.38 -1.37 -0.15; O 102: 0.46 -2.04 1.79; O 106: 1.87 0.55 2.15; O 135: -0.20 -2.68 -1.18; O 79: -1.81 -0.80 -2.52; Zn 70: 0.47 -0.64 3.12; O 131: -1.04 0.70 3.16; Ga 40: -2.05 -2.30 -1.46; Zn 65: -2.67 0.77 2.04; Ga 36: 3.22 -0.52 1.29; O 139: 2.35 3.07 -0.01; O 136: -0.11 3.43 1.84; O 72: -3.26 -2.24 -0.14", "nuclei": [{"nucleus": "²H of atom 167", "is": "an H on metal", "neighbours_(and_how_many_O_each_metal_has)": "Ga at 1.60 Å (3 O), In at 2.18 Å (4 O); nearest O at 2.56 and 2.65 Å", "C_Q_MHz": {"r²SCAN": 0.073, "LAK": 0.076, "HSE06": 0.074}, "η": {"r²SCAN": 0.22, "LAK": 0.23, "HSE06": 0.23}}, {"nucleus": "¹⁷O of atom 124", "is": "the most changed O within 4 Å", "neighbours_(and_how_many_O_each_metal_has)": "In at 2.07 Å (5 O), In at 2.08 Å (4 O), In at 2.19 Å (6 O)", "from_the_defect_Å": 2.3, "in_the_perfect_film": "In at 2.11 Å (6 O), In at 2.17 Å (6 O), In at 2.19 Å (5 O), Zn at 2.23 Å (5 O)", "moved_from_there_Å": 0.55, "in_the_perfect_film_in_r²SCAN": {"C_Q_MHz": 2.5, "η": 0.8}, "C_Q_MHz": {"r²SCAN": 5.1, "LAK": 4.61, "HSE06": 5.42}, "η": {"r²SCAN": 0.3, "LAK": 0.31, "HSE06": 0.3}}, {"nucleus": "⁷¹Ga of atom 45", "is": "the nearest metal to an H on metal", "neighbours": "O at 1.83, 1.85 and 1.86 Å; H at 1.60 Å; nearest metal Ga at 3.10 Å", "from_the_defect_Å": 1.6, "in_the_perfect_film": "O at 1.80, 1.85, 1.85 and 1.86 Å; nearest metal Ga at 3.10 Å", "moved_from_there_Å": 0.03, "in_the_perfect_film_in_r²SCAN": {"C_Q_MHz": -10.9, "η": 0.64}, "C_Q_MHz": {"r²SCAN": 7.6, "LAK": 7.5, "HSE06": 7.7}, "η": {"r²SCAN": 0.57, "LAK": 0.49, "HSE06": 0.47}}], "other_atoms_within_4_Å": {"columns": "the atom (and its neighbours), its distance from the defect in Å, C_Q in MHz in the perfect film in r²SCAN, the same here in r²SCAN, LAK and HSE06, and η here in r²SCAN", "rows": ["In 14 (4 O and 1 H, was 5 O) 2.16 -228 133 132 144 0.92", "In 12 (5 O, was 6 O) 2.40 208 -180 -180 -189 0.23", "O 142 (In2Zn, was In3Zn) 2.60 3.04 5.11 4.71 5.35 0.23", "O 123 (InGa2) 2.75 4.63 4.38 4.01 4.60 0.18", "O 102 (InGaZn) 2.75 5.18 5.15 4.73 5.37 0.17", "O 106 (InGaZn2) 2.90 -2.25 -2.78 -2.72 -2.91 0.67", "O 135 (Ga3) 2.94 6.15 6.14 5.74 6.36 0.33", "O 79 (In2Ga) 3.03 5.05 5.07 4.63 5.33 0.39", "Zn 70 (4 O) 3.21 21.0 23.5 23.8 24.0 0.67", "O 131 (GaZn3) 3.41 0.74 0.62 0.69 0.61 0.44", "Ga 40 (4 O) 3.41 -16.2 -18.1 -18.2 -18.9 0.40", "Zn 65 (4 O) 3.45 16.3 10.6 10.9 11.2 0.86", "Ga 36 (4 O) 3.50 -9.2 -11.3 -11.4 -11.9 0.92", "O 139 (In3Zn) 3.76 -1.92 -1.59 -1.62 -1.53 0.90", "O 136 (InZn3) 3.89 -2.54 2.77 2.62 2.90 0.91", "O 72 (In2Ga) 3.96 5.23 -5.29 -4.95 -5.53 0.96"]}, "run_times": ["r²SCAN ground state, with core levels and field gradients, in VASP, 2 runs (168 atoms): 530 to 630 s each on 16 vCPUs (Intel Xeon).", "LAK ground state, with core levels and field gradients, in VASP (168 atoms): 647 s on 16 vCPUs (Intel Xeon).", "HSE06 ground state, with core levels and field gradients, in VASP (168 atoms): 4,092 s on 16 vCPUs (AMD EPYC)."]}